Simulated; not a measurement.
{"material": "3 layers of MoSe₂, stacked as AbA BcB AbA, in a vertical field", "series": ["3 layers of MoSe₂, stacked as AbA BcB AbA: the vertical field changes"], "method": "Plane-wave PAW DFT in VASP, for free-standing layers, in r²SCAN+rVV10, rev-vdW-DF2 and LDA at 380 eV and 12×12 k-points. Each method's structures were relaxed with no field or carriers, and their atoms are held, so only the electrons respond. A uniform field is applied across the layers, with a dipole correction. The stated field is the one in the vacuum, which is D/ε₀, and is positive upward. HSE06 gives single points on the r²SCAN+rVV10 structures, at 350 eV and 9×9 k-points. Levels are generalised Kohn–Sham ones, on the mesh and the lines of symmetry, or for HSE06 on its mesh and at the main method's edges and valleys. There is no spin or spin–orbit coupling. Each layer's type of structure is assumed, and it may never have been made in that form. The FFT grids are set by hand, so that compared runs share them, and VASP warns wherever one is under its accurate size.", "definitions": "A stacking's letters are its planes' sites from the bottom, with capitals for the anions and a space between layers. The potential's step is the electrostatic potential in the vacuum above less that below, and so is positive where the dipole points up. Here the applied field's own drop is taken out, so the step has the layers' own dipole and the induced one. The screened thickness is the step's slope against the field, which for a uniform slab is its thickness times 1 − 1/ε. A gap is null where it wasn't calculated, or where the vacuum's own levels come near the conduction edge. Each list runs over the stated points.", "known_errors": ["The response to a field wasn't checked against measurements. With no field, r²SCAN+rVV10's steps are 10% off measured ones in bilayers and 20% in thicker stacks, for BN and dichalcogenides. It puts MoS₂'s above those of WS₂, MoSe₂ and WSe₂, where the one study of all four puts it lowest.", "With the atoms held, the lattice's own response is missing.", "Band edges and gaps weren't checked against measurements. These methods' gaps, HSE06's included, are usually under a free layer's quasiparticle gap."], "fields_V_per_nm": [-2, -1, -0.4, 0, 0.4, 1, 2], "stack": {"potential's_step_mV": {"r²SCAN+rVV10": [-3347.0, -1673.5, -669.4, 0.0, 669.4, 1673.5, 3343.6], "rev-vdW-DF2": [-3411.6, -1709.7, -683.9, 0.0, 683.9, 1709.7, 3410.9], "LDA": [-3379.1, -1692.7, -677.1, 0.0, 677.1, 1692.7, 3385.7], "HSE06": [-3318.5, null, null, 0.0, null, null, 3318.5]}, "screened_thickness_A": {"r²SCAN+rVV10": 16.73, "rev-vdW-DF2": 17.06, "LDA": 16.91, "HSE06": 16.59}, "gap_eV": {"r²SCAN+rVV10": [1.016, 1.141, 1.198, 1.203, 1.198, 1.141, 1.013], "rev-vdW-DF2": [0.93, 0.992, 1.01, 1.014, 1.01, 0.992, 0.93], "LDA": [0.871, 0.916, 0.928, 0.931, 0.928, 0.916, 0.873], "HSE06": [1.394, null, null, 1.625, null, null, 1.394]}}, "r²SCAN+rVV10_structure_of_the_stack": {"cell_A": [[2.8598, -1.6511, 0.0], [2.8598, 1.6511, 0.0], [0.0, 0.0, 31.0]], "fractional_positions": {"Se": "0.0000 0.0000 0.2345; 0.0000 0.0000 0.3417; 0.3333 0.3333 0.4464; 0.3333 0.3333 0.5536; 0.0000 0.0000 0.6583; 0.0000 0.0000 0.7655", "Mo": "0.3333 0.3333 0.2880; 0.6667 0.6667 0.5000; 0.3333 0.3333 0.7120"}}, "run_times": ["r²SCAN+rVV10 relaxation in VASP, 2 runs (3 atoms): 43 to 107 s each on 8 vCPUs (AMD EPYC).", "r²SCAN+rVV10 relaxation in VASP (9 atoms): 311 s on 16 vCPUs (AMD EPYC).", "r²SCAN+rVV10 single point and bands in a field in VASP, 6 runs (9 atoms): 182 to 685 s each on 16 vCPUs (AMD EPYC).", "r²SCAN+rVV10 single point and bands in VASP (9 atoms): 241 s on 16 vCPUs (AMD EPYC).", "rev-vdW-DF2 relaxation in VASP, 2 runs (3 to 9 atoms): 89 to 252 s each on 8 vCPUs (AMD EPYC).", "rev-vdW-DF2 single point and bands in a field in VASP, 6 runs (9 atoms): 91 to 322 s each on 16 vCPUs (AMD EPYC).", "rev-vdW-DF2 single point and bands in VASP (9 atoms): 84 s on 16 vCPUs (AMD EPYC).", "LDA relaxation in VASP, 2 runs (3 to 9 atoms): 33 to 442 s each on 8 vCPUs (AMD EPYC).", "LDA single point and bands in a field in VASP, 6 runs (9 atoms): 66 to 128 s each on 16 vCPUs (AMD EPYC, Intel Xeon).", "LDA single point and bands in VASP (9 atoms): 79 s on 16 vCPUs (AMD EPYC).", "HSE06-D3(BJ) single point in VASP, 3 runs (9 atoms): 1,785 to 2,051 s each on 32 vCPUs (AMD EPYC)."]}